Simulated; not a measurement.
{"formula": "Tm2S3", "space_group": "R-3c", "property": "relaxed structure and formation energy", "method": {"name": "r²SCAN", "program": "our DFT code", "known_error": "On compounds of trivalent lanthanides with 4f in the core in our tests, it missed measured volumes by 1.5% and five formation enthalpies by 0.1 eV per atom on average."}, "notes": ["A learned potential took the relaxation's first steps, and DFT finished it. No distortion of lower symmetry was looked for, except any that an order of spins or orbitals brings, so the crystal may be unstable against one.", "The hull is built from a list of measured and predicted phases of these elements, in the same method. Most of those were relaxed by a learned potential and then loosely by DFT, which in a few left the potential's cell as it was.", "A real form can lie above another if it is made at high pressure or temperature. DFT can also misrank two forms, as r²SCAN puts rutile above anatase, and hcp Co above bcc.", "Tm is calculated as trivalent, with its 4f electrons held in the core, so their moment and levels are left out. Its PAW file is pslibrary's, regenerated with an added f projector that was set by agreement with VASP.", "The gap in r²SCAN is usually too narrow, but the 4f levels that are left out, above all Pr's and Tb's, can really lie inside a wide gap, and make the real one narrower still."], "structure": {"cell": {"a": 6.762, "c": 18.261}, "sites": [["Tm", "12c", 0, 0, 0.1506], ["S", "18e", 0.3031, 0, 0.25]], "relaxed_in": "r²SCAN", "before_relaxation": {"source": "a measured one from the Crystallography Open Database", "space_group": "R-3c", "cell": {"a": 6.768, "c": 18.236}, "sites": [["Tm", "12c", 0, 0, 0.1499], ["S", "18e", 0.3026, 0, 0.25]]}}, "values": {"formation_energy_eV_per_atom": -2.383, "energy_above_hull_meV_per_atom": 14, "band_gap_eV": 2.91, "gap_is_direct": false, "least_direct_gap_eV": 3.17, "density_g_per_cm3": 5.98, "volume_Å3_per_atom": 24.11, "magnetic_order_without_4f_moments": "none", "dimensions_of_bonding": 3, "is_polar": false, "nearest_neighbours_Å": {"Tm–S": 2.66}, "neighbours": {"Tm": "6 S (3 at 2.66 and 3 at 2.74 Å) [TmS₆ octahedron, angles 81 to 100°]", "S": "4 Tm (2 at 2.66 and 2 at 2.74 Å)"}, "shortest_distances_of_other_pairs_Å": {"Tm–Tm": 3.63}, "lowest_mixture_of_other_formulas": [{"formula": "Tm15S22", "space_group": "C2/m", "share_of_atoms": 0.911, "formation_energy_eV_per_atom": -2.377, "structure_is_from": "the Materials Project"}, {"formula": "Tm10S19", "space_group": "P4_2/n", "share_of_atoms": 0.089, "formation_energy_eV_per_atom": -2.038, "structure_is_from": "the Materials Project"}], "energy_above_that_mixture_meV_per_atom": -37}, "measured": ["Measured at an unlisted temperature: a = 6.768 Å and c = 18.236 Å (Range et al., Acta Crystallographica C, 1990; COD 9007753). The relaxed volume is the same. In the measured cell, the relaxed fractional coordinates put every atom within 0.02 Å of its measured place.", "Measured on Tm2S3 (cubic): band gap 2.43 eV.", "Measured on Tm2S3 (new type): density 6.06 g/cm³ (phase obtained by shock compression).", "Measured on Tm2S3 (phase not stated): density 6.27 g/cm³ (pycnometry).", "Measured: volume 24.11 Å³/atom (diffraction)."], "notes_on_the_results": {"notes": ["The formation energy is relative to hcp Tm (with weak ferromagnetic 5d moments in r²SCAN; another order or stacking of that metal may lie slightly lower) and orthorhombic S₈.", "The crystal lies 14 meV per atom above another structure of this formula, a measured one (COD 1537163) in space group Ia-3. That structure has a formation energy of −2.397 eV per atom and 24.3 Å³ per atom, and is listed with 40 atoms in its primitive cell. On its own mesh of k-points, that structure's gap is 2.6 eV in r²SCAN.", "The relaxed crystal is itself among the listed phases, one from the Materials Project, and the Materials Project or the COD lists a sample in its space group.", "Formation energies here have false steps from one lanthanide to the next. The energy above the hull mostly cancels these steps. These calculations overstate the lanthanides' contraction. In our r²SCAN tests against measured cells, insulators' volumes were typically 2% too large with Pr or Nd and 1 to 2% too small with Dy to Tm, against 0.5% too large with Y, La or Lu.", "No moments survive from a start with parallel spins.", "The band gap is indirect, from Γ to a point near k = (0.29, 0.29, 0). The least direct gap lies at a point near k = (0.33, 0.28, 0.06). Here k is in the reciprocal axes of the conventional cell."]}, "run_times": {"relaxation_and_ground_state": ["Our DFT code, r²SCAN single point, 2 runs (10 atoms): 9 s (196 k-points) and 35 s (50 k-points, spin-polarised) on 4 vCPUs.", "Our DFT code, r²SCAN relaxation (10 atoms, 50 k-points, 9 steps): 31 s on 4 vCPUs (AMD EPYC).", "Our DFT code, r²SCAN single point with band energies, 2 runs (10 atoms, 50 k-points): 8 s (bands at 33 k-points) and 8 s (bands at 32 k-points) on 4 vCPUs.", "Together these used 6.1 vCPU-minutes."]}}